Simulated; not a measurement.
{"formula": "B6P", "space_group": "R-3m", "property": "point defect", "of": {"defect": "interstitial H"}, "method": {"name": "r²SCAN supercell at one k-point, searched from several starting structures in PBEsol, corrected for its size, and set against HSE06's band edges", "program": "VASP 6.6.1, with our DFT code for the band edges and the permittivity, and pydefect 0.10.1 for the correction", "known_error": "Hydrogen's levels were 0.07 eV from measured ones on average in eight semiconductors, though in wide gaps it came out deep where a shallow state is also seen; formation energies were 0.5 eV off for Schottky and Frenkel pairs, nearly all in halides, and a like calculation of neutral oxygen vacancies was 0.8 eV off."}, "notes": ["Charges from +1 to −1 were calculated, in a supercell of 112 atoms whose images lie 10.5 Å apart. There, at one mean-value k-point, away from Γ, VASP relaxed 13 defect structures with PBEsol, and then, with r²SCAN, the best at each charge that the defect held. A relaxation stops, often at its first step in the second functional, once it is predicted to gain under 4 meV more in the first or 8 meV in the second, and that gain is counted. One that runs out of steps may have up to 50 meV left. The size correction (after Kumagai and Oba) uses a static permittivity of 7.5 to 7.7 by axis.", "H₂ is taken as no richer than at 1000 K and 1 bar, and all else is at 0 K.", "Only its likeliest places were calculated, so a lower one may have been missed. Only the nearest neighbours are listed, so longer bonds may be left out. HSE06 often makes so wide a gap too narrow, by a few tenths of an eV or, in the widest, by over 2 eV, so levels may lie further from one edge or both than is given, and one just inside the true gap may be missed. The edges' error also passes into the formation energies of charged states, and of those with a shallow or localised carrier.", "The remaining notes are on the crystal's structure and ground state.", "The gap in r²SCAN is typically 20 to 30% too narrow, by our tests."], "structure": {"cell": {"a": 5.98, "c": 11.829}, "sites": [["B", "18h", 0.1046, 0.8954, 0.3826], ["B", "18h", 0.1555, 0.8445, 0.5284], ["P", "6c", 0, 0, 0.0949]], "relaxed_in": "r²SCAN", "starting_structure": "a calculated one from the Materials Project"}, "values": {"host_band_gap_eV": 3.22, "stable_charges": [1, -1], "transition_levels": [{"charges": "+1/-1", "above_valence_band_eV": 2.36, "below_conduction_band_eV": 0.86}], "formation_energy_with_fermi_level_at_valence_band_top_eV": {"+1": 0.4, "0": 3.15, "-1": 5.12}, "formation_energy_with_fermi_level_in_mid_gap_eV": 2.01, "growth_for_these_energies": {"favours_the_defect": "most", "chemical_potentials_from_elements_at_0_K_eV": {"H": -0.71}, "in_equilibrium_with": ["H₂ gas at 1000 K and 1 bar"]}, "capture_of_a_carrier": {"charge_before": -1, "captures": "hole", "zero_phonon_line_eV": 1.97, "relaxation_energy_eV": 0.16, "mean_phonon_energy_meV": 162, "huang_rhys_factor": null, "classical_barrier_to_nonradiative_capture_eV": 5.22, "emission_peak_if_radiative_eV": 1.81, "emission_width_at_300_K_eV": 0.38}}, "ground_state": {"method": "r²SCAN", "program": "our DFT code", "energy_above_hull_meV_per_atom": 0, "magnetic_order": "none"}, "notes_on_the_results": {"notes": ["Aligned by the mean electrostatic potential, HSE06's valence-band top lies 0.36 eV below r²SCAN's, and its conduction-band bottom 0.17 eV above r²SCAN's, whose gap is 2.68 eV with the supercell's settings. Unless it is said below, a deep level stays put while those edges move, so its depth changes by that edge's shift.", "The level (+1/−1) takes more than one electron at once (negative U), and there the charge 0 lies 0.39 eV higher.", "At a charge of +1, it has 2 B at 1.23 to 1.28 Å. At a charge of −1, it has 1 P at 1.40 Å.", "At a charge of −1 the defect can capture a hole from the valence-band top, which frees 1.97 eV. The atoms then move, by 1.0 amu^½ Å in mass-weighted distance, and give 0.16 eV to phonons, so the emission peaks at 1.81 eV. By the forces that set off that motion, the phonons' mean energy is 162 meV, and so the Huang–Rhys factor is 1.0. That makes the band 0.38 eV wide at half its height in the cold, and 0.38 eV at 300 K. The two states' parabolas cross 5.2 eV up, which is the classical barrier to capture without light. Any error in HSE06's gap passes into these energies. This capture is at the level (0/−1), 1.97 eV above the valence-band top and 1.25 eV below the conduction-band bottom. That isn't among the levels above, since the state at a charge of 0 misses being stable by 0.39 eV where it comes nearest. In that state, with one unpaired electron and 51% of the atoms' spin on one H and one P, it has 1 P at 1.62 Å and 2 B at 1.97 Å. Stiff modes rule the phonons' mean energy, and far softer ones the atoms' motion, so that Huang–Rhys factor can't be trusted. In our tests in GaN, this method's emission peaks were 0.15 to 0.9 eV too low."]}, "run_times": {"this_property": ["Our DFT code, r²SCAN single point (14 atoms, 80 k-points): 5 s on 4 vCPUs (Intel Xeon 6975P-C).", "Our DFT code, HSE06 single point with band energies (14 atoms, 80 k-points, bands at 4 k-points): 27 s on 16 vCPUs (AMD EPYC).", "Our DFT code, r²SCAN single point with band energies (14 atoms, 175 k-points, bands at 4 k-points): 13 s on 4 vCPUs (AMD EPYC 7571).", "Our DFT code, r²SCAN DFPT Γ-point phonons, permittivity and Born charges with their ground state (14 atoms, 5×5×5 k-mesh, further k-points of its own for the field's response): 17 s on 16 vCPUs (AMD EPYC).", "pydefect, finite-size charge corrections, 14 runs: 2 to 3 s each on 4 vCPUs (AMD EPYC), summing to 36 s.", "Its runs, timed or not, include those on the perfect crystal, and any on an element, but not those behind its hull of competing phases."]}}